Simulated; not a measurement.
{"formula": "CeCuSbH", "space_group": "P3m1", "property": "effective masses", "method": {"name": "r²SCAN without spin–orbit coupling or phonons, as the bare bands' conductivity masses, averaged over each edge's carriers at 300 K", "program": "The DFT code and BoltzTraP2 26.3.1"}, "notes": ["A carrier's mass is the harmonic mean over directions.", "The distance to the next band is the least at one k-point, among the states within 0.1 eV of the edge.", "The masses are averaged over magnetic domains.", "The moments are held in their order, which a real crystal may have lost at 300 K. Another order, even of nearly the same energy, can halve or double a heavy mass.", "The remaining notes are on the crystal's structure and ground state.", "r²SCAN leaves the 4f electron of trivalent Ce at the Fermi level, which can make an insulator a metal. A partly filled 4f shell has several states in r²SCAN, and a calculation can end in one that is up to 0.1 eV per atom above the lowest.", "Beside the open 4f shell of trivalent Ce, Eu or Yb, the gap in r²SCAN usually opens at the 4f levels, and was 4 to 8 times too narrow in our tests on five oxides.", "With spin–orbit coupling a gap in r²SCAN is usually too narrow, so it needn't be nearer the real one than the gap without.", "r²SCAN can choose the wrong magnetic order, or give one to a crystal that really has none."], "caution": "Some of these results are doubtful; see the notes after them.", "structure": {"cell": {"a": 4.357, "c": 4.511}, "sites": [["Ce", "1a", 0, 0, 0], ["Cu", "1b", "1/3", "2/3", 0.4064], ["Sb", "1c", "2/3", "1/3", 0.5301], ["H", "1b", "1/3", "2/3", 0.0438]], "relaxed_in": "r²SCAN", "starting_structure": "a calculated one from the Alexandria database"}, "values": {"electron_mass_mₑ": 3.6, "electron_masses_by_direction_mₑ": {"in the ab plane": 4.0, "along c": 3.0}, "electron_density_of_states_mass_mₑ": 8.3, "effective_density_of_conduction_states_at_300_K_per_cm3": 6e+20, "distance_to_the_next_conduction_band_of_its_spin_eV": 0.01, "hole_mass_mₑ": 2.0, "hole_masses_by_direction_mₑ": {"in the ab plane": 1.5, "along c": 5.4}, "hole_density_of_states_mass_mₑ": 3.3, "effective_density_of_valence_states_at_300_K_per_cm3": 1.5e+20, "distance_to_the_next_valence_band_of_its_spin_eV": 0.11}, "ground_state": {"method": "r²SCAN", "program": "dft", "energy_above_hull_meV_per_atom": 0, "magnetic_order": "antiferromagnetic", "kind_of_order_is_decided_in_this_method": false}, "notes_on_the_results": {"notes": ["Spin–orbit coupling, which is left out, takes much of r²SCAN's gap, so the real masses may be far from these, and even several times lighter.", "The conduction band may be cerium's 4f, which r²SCAN misplaces.", "The magnetic cell is twice as large as the crystal's primitive cell. That folds the bands, so the next band can be the same one, brought from another wavevector.", "The remaining notes are on the crystal's structure and ground state.", "The magnetic order is undecided, since the lowest states are too close to rank with confidence.", "The gap depends on the order: in r²SCAN and on the same k-points, another state, with a net moment of 1.0 μB per formula unit, has a gap that is 0.13 eV narrower."], "on_the_method": {"known_error": "We have no test on magnets or on bands as narrow as its electrons', whose masses depend strongly on the functional, and whose real carriers often hop as small polarons."}}, "run_times": {"this_property": ["r²SCAN single point with band energies, 6 runs (8 atoms, 400 k-points, spin-polarised): from 32 s (bands at 1 k-point) to 2.6 min (bands at 320 k-points) on 16 vCPUs, summing to 9.6 min.", "BoltzTraP2, band interpolation and Boltzmann transport (8 atoms, 16 bands, 621 irreducible k-points): 9 s on 4 vCPUs (AMD EPYC).", "Together these used 2.6 vCPU-hours."]}}